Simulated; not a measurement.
{"formula": "MgAg", "space_group": "Pm-3m", "property": "the elastic constants, and the bulk, shear and Young's moduli", "method": {"name": "small strains, starting from the crystal as relaxed in optB88-vdW", "program": "VASP 6.6.1", "run_in": "optB88-vdW", "as_run": ["VASP strained the relaxed crystal, in optB88-vdW."], "in_general": "The cell is strained slightly along each independent direction, its atoms are relaxed, and the elastic constants are read from the stresses, in the ground state's own method and magnetic order. The moduli are Hill's means for a dense polycrystal at 0 K. They say how a perfect crystal gives at first, and nothing of when it yields or breaks. Our DFT code, VASP or ABINIT gives the forces and stresses, and our own scripts fit the constants to them. Outside our DFT code they also relax the atoms, and they correct VASP's stress for its cutoff."}, "notes": ["VASP strained the relaxed crystal, in optB88-vdW."], "caution": "Some of these results are doubtful; see the notes after them.", "structure": {"cell": {"a": 3.316}, "sites": [["Mg", "1a", 0, 0, 0], ["Ag", "1b", 0.5, 0.5, 0.5]], "relaxed_in": "optB88-vdW", "starting_structure": "a measured one from the Crystallography Open Database"}, "values": {"bulk_modulus_in_GPa": 68, "shear_modulus_in_GPa": 28, "Young's_modulus_in_GPa": 74}, "notes_on_the_results": {"notes": ["Elastic constants in GPa (atoms relaxed under strains of about 2%): C₁₁ = 85.0, C₁₂ = 58.8, C₄₄ = 46.8.", "A polycrystal, by Hill's mean: bulk modulus 67.5 GPa, shear modulus 28.2 GPa, Young's modulus 74.2 GPa, Poisson's ratio 0.32. The crystal is so anisotropic that the mean is only a rough guide, since Reuss's and Voigt's bounds put the shear modulus between 23.1 and 33.3 GPa."]}, "run_times": {"this_calculation": ["The learned potential PET-OMat, finite-difference Hessian to precondition DFT's relaxation, 2 runs (2 atoms): 1 s each on 4 vCPUs (Intel Xeon).", "VASP, optB88-vdW relaxation in a fixed cell for the elastic constants, 2 runs (2 atoms, 25×25×25 k-mesh, 1 step): 3.8 to 4.2 min each on 16 vCPUs (AMD EPYC).", "Together these used 2.1 vCPU-hours."]}}